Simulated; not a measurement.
{"formula": "MgO", "space_group": "Fm-3m", "property": "sound speeds, the Debye temperature, and rough estimates of the thermal conductivity", "method": {"name": "Christoffel's equation for sound, starting from the crystal as relaxed in r²SCAN+D4", "program": "dft", "run_in": "r²SCAN+D4", "by_quantity": ["Debye temperature, longitudinal speed of sound, transverse speed of sound: r²SCAN+D4, from the elastic constants"], "in_general": "The elastic constants, from strained cells in the ground state's own method, give the speeds and the Debye temperature. Cahill's model gives the conductivity of a glass, and Slack's formula a rough one for the crystal, with no scattering calculated and the anharmonicity guessed from Poisson's ratio. In our test on 51 measured crystals, with r²SCAN's elastic constants, Slack's was typically off by a factor of 2.6, either way. The ground state's own program gives the stresses. Our own scripts fit the elastic constants to them, and apply the published formulas."}, "values": {"longitudinal_sound_speed_of_a_polycrystal_in_km/s": 9.87, "shear_sound_speed_of_a_polycrystal_in_km/s": 6.17, "Debye_mean_of_the_sound_speeds_in_km/s": 6.78, "highest_sound_speed_in_any_direction_in_km/s": 10.24, "lowest_sound_speed_in_any_direction_in_km/s": 5.57, "acoustic_impedance_of_a_polycrystal_in_MRayl": 35.8, "Debye_temperature_from_the_elastic_constants_in_K": 962, "least_lattice_thermal_conductivity_at_300_K_by_Cahill's_model_in_W/(m_K)": 1.74, "lattice_thermal_conductivity_at_300_K_by_Slack's_formula_in_W/(m_K)": 179.6}, "structure": {"cell": {"a": 4.194}, "sites": [["Mg", "4a", 0, 0, 0], ["O", "4b", 0.5, 0.5, 0.5]], "relaxed_in": "r²SCAN+D4", "starting_structure": "a measured one from the Crystallography Open Database"}, "notes_on_the_results": {"notes": ["Sound, from the elastic constants by the DFT code's r²SCAN+D4: in a polycrystal 9.87 km/s lengthwise and 6.17 in shear, from a bulk modulus of 169 GPa, a shear modulus of 138 GPa and a density of 3.63 g/cm³. Its acoustic impedance is 35.8 MRayl.", "The three waves' speeds in km/s are 9.38, 6.61 and 6.61 along a. Over all directions they range from 5.57 to 10.24.", "Debye temperature: 962 K, from a mean speed of 6.78 km/s, which is over the single crystal's directions and weights the slowest waves most.", "Cahill's model gives 1.74 W/(m K) at 300 K for the conductivity that its lattice would have as a glass, which is roughly the least that it could have.", "Slack's formula gives 180 W/(m K) at 300 K, for 2 atoms in the primitive cell and a Grüneisen parameter of 1.21, which is only guessed from Poisson's ratio, 0.18. No scattering of phonons was calculated.", "A scan of these strained cells with the program dftd4 found no sharp step in D4."]}, "run_times": {"this_calculation": ["r²SCAN+D4 relaxation in a fixed cell for the elastic constants, 3 runs (2 atoms, 10×10×10 k-mesh, 1 step): 1 to 2 s each on 4 vCPUs, summing to 5 s.", "dftd4, D4 dispersion coefficients under strain (2 atoms): 1 s on 4 vCPUs (AMD EPYC).", "Together these used 24 vCPU-seconds."]}}